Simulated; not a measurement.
{"title": "Ge (second layer) + Si (top layer) → Ge (top layer) + Si (second layer), on Cl-covered Si(001)-2×1, strained by +3.0% in its plane", "sort": "direct exchange between the top two layers", "process": "epitaxy on Si from the vapour, or its doping, pretreatment or contamination", "equation": "Ge (second layer) + Si (top layer) → Ge (top layer) + Si (second layer)", "surface": "Cl-covered Si(001)-2×1, strained by +3.0% in its plane: rows of dimers, eight to a cell. Each dangling bond bears Cl.", "series": [{"series": "direct exchange between the top two layers, as the cover changes (dopant: Ge; crystal: Si; face: (001)-2×1; strain: strained by +3.0% in its plane)", "what_changes": "the cover", "here": "Cl"}, {"series": "direct exchange between the top two layers, as the strain changes (dopant: Ge; crystal: Si; face: (001)-2×1; cover: Cl)", "what_changes": "the strain", "here": "strained by +3.0% in its plane"}, {"series": "direct exchange between the top two layers, as the dopant changes (crystal: Si; face: (001)-2×1; cover: Cl; strain: strained by +3.0% in its plane)", "what_changes": "the dopant", "here": "Ge"}], "method": {"slab": "The slab has 7 atomic layers, and was built, before its strain, at the bulk's r²SCAN+rVV10 lattice constants. Its lowest two layers are held, as is the underside's ending of H. The top's reconstruction and cover were chosen, and weren't tested against others. For this record DFT relaxed all but the 64 held atoms of the slab's 160 (GeSi₁₁₁H₃₂Cl₁₆), in a periodic cell of 15.84 by 15.84 Å at 90° (2.51 nm²) that is 25 Å high.", "dft": "Plane-wave PAW DFT in our DFT code, with a cutoff of 510 eV (around which the plane waves fade out), the single k-point (0.25, 0.25), Gaussian smearing of 0.02 eV and a dipole correction. Structures were converged on r²SCAN+rVV10's own forces, to 0.03 eV/Å unless a doubt says otherwise, by our optimiser, in which a learned potential only chooses the next point. Each energy is then a single point with a search for lower electronic states, magnetic ones included. The values in HSE06-D3(BJ), rev-vdW-DF2 and RPBE are such single points on r²SCAN+rVV10's structures, and not those methods' own minima or saddles. RPBE has no dispersion term, so can put a state that dispersion binds, as it does a large adsorbed molecule, far too high.", "search": "Paths were searched with the potential PET-MAD (PET-MAD-S 1.6, learned from r²SCAN without spin), with D3(BJ) added. It relaxed 32 chains of images to 2 given ends, and found 32 paths, repeats included. 4 of the lowest paths were then tried in DFT. The record gives one that runs downhill from the gas if there is one, and otherwise the lowest, preferring those without side reactions. Each saddle has a negative curvature in DFT, and was followed down on both sides. A lower path, or another reaction altogether, may exist.", "zero_point_terms": "They are harmonic, from the vibrations of 8 atoms at and around the reacting bonds, with all the others held. Each is for r²SCAN+rVV10's own states, and needn't suit a method whose value is between others.", "warnings": "The optimiser's points go through the program's interface for dynamics, which can warn of a trajectory's energy whenever the search jumps to an unrelated structure. A real change of electronic state at a given structure shows against its single point, and is then listed as a doubt."}, "known_errors": ["This sort of step hasn't been checked against measurements. Where 17 of our saddles' energies from the gas were set against experiments, mostly for small molecules on silicon and metals, r²SCAN+rVV10 was off by 0.38 eV on average (70% of their mean size), and too low in 16. On the same structures the error was 0.30 eV (55%) in rev-vdW-DF2, 0.28 eV (51%) in RPBE.", "In 94 random steps of this kind, a second search with two to four times the tries found a path more than 0.1 eV lower, or one with no barrier, in 6, where barriers averaged 1.0 eV. Six slower ones hadn't ended, and neither search can find a mechanism that wasn't among its routes.", "On our structures, mostly of non-metals, VASP's single points repeated 133 of r²SCAN+rVV10's barriers to 0.008 eV on average (1% of their mean size), and 159 reaction energies to 0.012 eV (1%). A finer k-mesh moved such values by under 0.01 eV on average (under 1%), and by 0.17 eV at most.", "Energies are electronic ones, extrapolated to no smearing, with no zero-point, thermal or entropy terms and no spin–orbit coupling. They hold for this slab and coverage, and the slab's size wasn't varied for this case."], "reacting_bonds": {"site_and_mechanism": "the two bonded atoms swap places directly, with no adatom or vacancy to help"}, "outcome": "Three saddles were found on the path.", "values": [{"quantity": "barrier", "definition": "The energy of saddle 2 less that of the surface before the step. It's the path's largest rise from a minimum to a later saddle.", "eV": {"r²SCAN+rVV10": 3.58, "HSE06-D3(BJ)": 3.68, "rev-vdW-DF2": 3.21, "RPBE": 3.26}, "agreement": "The slab's 3 methods with dispersion span 0.47 eV, or 13% of r²SCAN+rVV10's value.", "zero_point_term_to_add_eV": {"r²SCAN+rVV10": -0.05}}, {"quantity": "reverse barrier", "definition": "The energy of saddle 2 less that of the path's end. It's the largest such rise on the way back from the path's end.", "eV": {"r²SCAN+rVV10": 3.23, "HSE06-D3(BJ)": 3.34, "rev-vdW-DF2": 2.9, "RPBE": 2.97}, "agreement": "The slab's 3 methods with dispersion span 0.44 eV, or 14% of r²SCAN+rVV10's value.", "zero_point_term_to_add_eV": {"r²SCAN+rVV10": -0.04}}, {"quantity": "reaction energy", "definition": "The energy of the path's end less that of the surface before the step. It's negative where the step releases energy. The product is the minimum in which this path ends, and may not be the lowest.", "eV": {"r²SCAN+rVV10": 0.35, "HSE06-D3(BJ)": 0.34, "rev-vdW-DF2": 0.32, "RPBE": 0.29}, "agreement": "The slab's 3 methods with dispersion agree on the sign, and span 0.03 eV, or 9% of r²SCAN+rVV10's value. RPBE, without dispersion, has the same sign as r²SCAN+rVV10.", "zero_point_term_to_add_eV": {"r²SCAN+rVV10": 0.0}}], "rate_constants": {"about": "log₁₀ of rates in s⁻¹ over one saddle at one site, by harmonic transition-state theory. Each takes its method's energies, and r²SCAN+rVV10's quantum vibrations of the atoms that the zero-point terms cover, with those under 50 cm⁻¹ raised to that. The spread is that of the methods with dispersion. It isn't the whole error, since tunnelling, other paths, anharmonic motion and the other atoms' entropy are left out. None is given where a barrier is too low for the theory, or from a molecule that the method binds by under 3kT. They haven't been checked against measurements, and aren't rates of growth or etching.", "tables": [{"of": "From the surface before the step over saddle 2.", "rates": [{"celsius": 400, "log10_per_second": {"r²SCAN+rVV10": -13.2, "HSE06-D3(BJ)": -14.0, "rev-vdW-DF2": -10.5, "RPBE": -10.9}, "spread_in_decades": 3.5}, {"celsius": 600, "log10_per_second": {"r²SCAN+rVV10": -7.1, "HSE06-D3(BJ)": -7.7, "rev-vdW-DF2": -5.0, "RPBE": -5.3}, "spread_in_decades": 2.7}, {"celsius": 800, "log10_per_second": {"r²SCAN+rVV10": -3.3, "HSE06-D3(BJ)": -3.7, "rev-vdW-DF2": -1.5, "RPBE": -1.8}, "spread_in_decades": 2.2}, {"celsius": 1000, "log10_per_second": {"r²SCAN+rVV10": -0.6, "HSE06-D3(BJ)": -1.0, "rev-vdW-DF2": 0.8, "RPBE": 0.6}, "spread_in_decades": 1.8}]}, {"of": "Backwards from the path's end over saddle 2.", "rates": [{"celsius": 400, "log10_per_second": {"r²SCAN+rVV10": -10.7, "HSE06-D3(BJ)": -11.6, "rev-vdW-DF2": -8.3, "RPBE": -8.8}, "spread_in_decades": 3.3}, {"celsius": 600, "log10_per_second": {"r²SCAN+rVV10": -5.2, "HSE06-D3(BJ)": -5.9, "rev-vdW-DF2": -3.3, "RPBE": -3.7}, "spread_in_decades": 2.6}, {"celsius": 800, "log10_per_second": {"r²SCAN+rVV10": -1.7, "HSE06-D3(BJ)": -2.3, "rev-vdW-DF2": -0.2, "RPBE": -0.5}, "spread_in_decades": 2.1}, {"celsius": 1000, "log10_per_second": {"r²SCAN+rVV10": 0.6, "HSE06-D3(BJ)": 0.2, "rev-vdW-DF2": 1.9, "RPBE": 1.6}, "spread_in_decades": 1.7}]}]}, "states": {"about": "All of these are r²SCAN+rVV10's, unless a key names another method. An atom's number is its place in the cell, and a bonded neighbour is any atom within about 1.3 times the sum of the covalent radii, which at a saddle can be a mere contact. Energies count from the surface before the step, with any arriving gas far away. An imaginary wavenumber is from DFT's curvature along a direction that the optimiser's model gave, so its size is a lower limit. Bader's charges are left out where their basins were doubtful, and on a slab with covalent bonds between like atoms, where their signs can mislead. Löwdin's are on another scale, and are too positive by the electrons that their orbitals miss, as their mean shows. A slab's gap and edges are those of the whole thin slab at its k-points, surface states and underside included, so they aren't the material's own. Those points omit Γ, so they can overstate even the slab's gap, and serve only to compare states. The dipole is the whole cell's, and is positive where its positive end is on top.", "in_order": [{"state": "the surface before the step", "is": "a minimum", "energy_eV": 0.0, "bonded_neighbours_Å": {"Si11": "Cl159 2.06, Si27 2.38, Si12 2.44, Ge23 2.43", "Ge23": "Si39 2.42, Si11 2.43, Si7 2.43, Si38 2.45"}, "loewdin_charges_e": {"Si11": 0.4, "Ge23": -0.11, "mean of all atoms": 0.04}, "gap_eV": {"r²SCAN+rVV10": 1.5, "HSE06-D3(BJ)": 1.96}, "band_edges_from_the_vacuum_eV": {"r²SCAN+rVV10": {"highest_filled": -6.38, "lowest_empty": -4.88}, "HSE06-D3(BJ)": {"highest_filled": -6.72, "lowest_empty": -4.75}}, "dipole_e_Å": -1.3}, {"state": "the path's start", "is": "a minimum", "energy_eV": 0.0}, {"state": "saddle 1", "is": "a saddle", "energy_eV": 3.16, "imaginary_wavenumber_per_cm": 198, "bonded_neighbours_Å": {"Si11": "Cl159 2.03, Ge23 2.26, Si12 2.44, Si7 2.71", "Ge23": "Si11 2.26, Si38 2.41, Si39 2.43"}, "loewdin_charges_e": {"Si11": 0.5, "Ge23": 0.02, "mean of all atoms": 0.04}, "gap_eV": {"r²SCAN+rVV10": 0.52, "HSE06-D3(BJ)": 0.85}, "dipole_e_Å": -1.24, "other_bonds_since_the_reactants": "Si7–Si11 formed, and Si7–Ge23 and Si11–Si27 parted"}, {"state": "intermediate 1", "is": "a minimum", "energy_eV": 2.35, "other_bonds_since_the_reactants": "Si7–Si11 and Ge23–Si27 formed, and Si7–Ge23 and Si11–Si27 parted"}, {"state": "saddle 2", "is": "a saddle", "energy_eV": 3.58, "imaginary_wavenumber_per_cm": 188, "bonded_neighbours_Å": {"Si11": "Ge23 2.26, Cl159 2.36, Si7 2.40, Si12 2.43, Si39 2.61", "Ge23": "Si11 2.26, Si27 2.50, Si38 2.52, Cl159 2.72"}, "loewdin_charges_e": {"Si11": 0.26, "Ge23": 0.2, "mean of all atoms": 0.04}, "gap_eV": {"r²SCAN+rVV10": 0.95, "HSE06-D3(BJ)": 1.34}, "dipole_e_Å": -1.35, "other_bonds_since_the_reactants": "Si7–Si11, Si11–Si39, Ge23–Si27 and Ge23–Cl159 formed, and Si7–Ge23, Si11–Si27 and Ge23–Si39 parted"}, {"state": "intermediate 2", "is": "a minimum", "energy_eV": 2.4, "other_bonds_since_the_reactants": "Si7–Si11, Si11–Si39, Ge23–Si27 and Ge23–Cl159 formed, and Si7–Ge23, Si11–Si27, Si11–Cl159 and Ge23–Si39 parted"}, {"state": "saddle 3", "is": "a saddle", "energy_eV": 3.46, "imaginary_wavenumber_per_cm": 216, "bonded_neighbours_Å": {"Si11": "Ge23 2.28, Si39 2.32, Si7 2.37, Si12 2.71", "Ge23": "Cl159 2.14, Si11 2.28, Si27 2.39"}, "loewdin_charges_e": {"Si11": 0.14, "Ge23": 0.41, "mean of all atoms": 0.04}, "gap_eV": {"r²SCAN+rVV10": 0.72, "HSE06-D3(BJ)": 1.07}, "dipole_e_Å": -1.18, "other_bonds_since_the_reactants": "Si7–Si11, Si11–Si39, Ge23–Si27 and Ge23–Cl159 formed, and Si7–Ge23, Si11–Si27, Si11–Cl159, Ge23–Si38 and Ge23–Si39 parted"}, {"state": "the path's end", "is": "a minimum", "energy_eV": 0.35, "bonded_neighbours_Å": {"Si11": "Si39 2.38, Si7 2.38, Si38 2.41, Ge23 2.43", "Ge23": "Cl159 2.17, Si11 2.43, Si27 2.43, Si12 2.48"}, "loewdin_charges_e": {"Si11": 0.02, "Ge23": 0.25, "mean of all atoms": 0.04}, "gap_eV": {"r²SCAN+rVV10": 1.5, "HSE06-D3(BJ)": 1.96}, "dipole_e_Å": -1.36, "other_bonds_since_the_reactants": "Si7–Si11, Si11–Si38, Si11–Si39, Si12–Ge23, Ge23–Si27 and Ge23–Cl159 formed, and Si7–Ge23, Si11–Si12, Si11–Si27, Si11–Cl159, Ge23–Si38 and Ge23–Si39 parted"}]}, "structures": {"about": "Positions in Å of the reacting groups and the atoms that hold them, with the vacuum along +z. The slab is periodic in its plane, so two bonded atoms may be printed a cell apart. The minima and saddles are r²SCAN+rVV10's.", "the path's start": "Si7 8.69 3.92 14.80; Si11 8.69 7.95 14.80; Si12 11.13 7.92 14.78; Ge23 8.02 5.94 13.63; Si27 8.04 9.91 13.60; Si38 5.91 5.94 12.38; Si39 9.91 5.94 12.12; Cl159 8.04 7.96 16.75", "saddle 1": "Si7 9.00 4.02 15.04; Si11 9.08 6.72 15.29; Si12 11.29 7.67 14.85; Ge23 7.92 6.28 13.40; Si27 7.95 9.79 13.70; Si38 5.80 5.98 12.30; Si39 9.96 5.93 12.12; Cl159 8.22 7.21 17.06", "saddle 2": "Si7 9.14 3.92 15.07; Si11 9.18 6.29 14.73; Si12 11.27 7.51 14.83; Ge23 7.42 7.42 13.87; Si27 7.81 9.85 13.45; Si38 5.81 6.17 12.39; Si39 10.00 5.88 12.29; Cl159 7.90 7.11 16.54", "saddle 3": "Si7 9.00 3.92 14.98; Si11 8.95 6.13 14.11; Si12 11.13 7.61 14.76; Ge23 7.78 8.00 14.67; Si27 7.90 10.08 13.48; Si38 6.02 6.01 12.53; Si39 10.09 5.93 12.11; Cl159 7.13 8.11 16.70", "the path's end": "Si7 8.68 3.94 14.78; Si11 8.02 5.90 13.59; Si12 11.17 7.92 14.78; Ge23 8.69 7.92 14.77; Si27 8.02 9.94 13.59; Si38 5.93 5.93 12.39; Si39 9.90 5.94 12.13; Cl159 7.97 7.92 16.82"}, "run_times": ["r²SCAN+rVV10 relaxation in our DFT code, with the learned potential PET-MAD choosing the steps, 4 runs (160 atoms): 76 to 99 s each on 16 vCPUs (AMD EPYC).", "r²SCAN+rVV10 single point in our DFT code, with a search for lower electronic states, 11 runs (160 atoms): 115 to 381 s each on 16 vCPUs (AMD EPYC, Intel Xeon).", "search for the step's paths with the learned potential PET-MAD and D3(BJ) (160 atoms): 6,664 s on 16 vCPUs (AMD EPYC).", "r²SCAN+rVV10 search for saddles and their ends in our DFT code, with the learned potential PET-MAD choosing the steps (160 atoms): 2,484 s on 16 vCPUs (AMD EPYC).", "rev-vdW-DF2 single point in our DFT code, with a search for lower electronic states (160 atoms): 128 s on 16 vCPUs (AMD EPYC).", "RPBE single point in our DFT code, with a search for lower electronic states (160 atoms): 93 s on 16 vCPUs (AMD EPYC).", "HSE06-D3(BJ) single point in our DFT code, with a search for lower electronic states (160 atoms): 23 s on one H200.", "rev-vdW-DF2 single points on 4 structures in our DFT code, with a search for lower electronic states (160 atoms): 335 s on 16 vCPUs (AMD EPYC).", "RPBE single points on 4 structures in our DFT code, with a search for lower electronic states (160 atoms): 291 s on 16 vCPUs (AMD EPYC).", "HSE06-D3(BJ) single points on 4 structures in our DFT code, with a search for lower electronic states (160 atoms): 91 s on one H200.", "r²SCAN+rVV10 force constants by finite differences in our DFT code, 5 runs (160 atoms): 686 to 899 s each on 16 vCPUs (AMD EPYC)."]}